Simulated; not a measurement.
{"formula": "ScVO3", "space_group": "Pnma", "property": "a calculation that gave no result", "of": {"calculation": "magnetocrystalline anisotropy", "settings": {"functional": "r2SCAN", "self-consistent": false}}, "method": {"name": "magnetocrystalline anisotropy, for the crystal as relaxed in r²SCAN+U (U = 1 eV on V)", "program": "dft"}, "notes": ["The remaining notes are on the crystal's structure and ground state.", "In our tests on oxides, the gap in r²SCAN with a U missed measured ones by 0.5 eV on average, and was about as often too wide as too narrow.", "r²SCAN+U can choose the wrong magnetic order, or give one to a crystal that really has none."], "structure": {"cell": {"a": 5.336, "b": 7.692, "c": 5.035}, "sites": [["Sc", "4c", 0.0662, 0.25, 0.4787], ["V", "4a", 0, 0, 0], ["O", "4c", 0.43, 0.25, 0.6444], ["O", "8d", 0.1946, 0.5746, 0.6868]], "relaxed_in": "r²SCAN+U (U = 1 eV on V)", "starting_structure": "a calculated one from the Materials Project"}, "ground_state": {"method": "r²SCAN+U", "program": "dft", "energy_above_hull_meV_per_atom": 35, "magnetic_order": "antiferromagnetic"}, "notes_on_the_results": {"notes": ["The anisotropy is not settled, since the spins' response to spin–orbit coupling comes out unstable. An unstable response may be the method's fault, or the calculated collinear order may be no minimum."]}, "run_times": {"this_calculation": ["r²SCAN single point with force-theorem magnetic anisotropy, stopped by an error, 3 runs (20 atoms, 54 k-points, spin-polarised): 21 to 57 s each on 16 vCPUs (AMD EPYC), summing to 1.8 min."]}}